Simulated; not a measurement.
{"material": "amorphous In₆₃Sn₃₇ oxide", "family": "amorphous oxide semiconductors", "design": {"base": "In", "second": "Sn", "second_percent": 37, "third": null, "third_percent": 0, "fourth": null, "fourth_percent": 0}, "nominal_atomic_percent": {"In": 23.46, "O": 62.76, "Sn": 13.78}, "method": "One cell of this glass, which learned potentials quenched from the melt and DFT then relaxed. One cell's values scatter about the glass's. Springs kept the hot anions from pairing. So fast a quench leaves more disorder than a real glass has, and the composition may really crystallise or unmix. VASP then calculated the cells in r²SCAN+rVV10 at one k-point, without spin. A cell counts as relaxed if no force is over 0.15 eV/Å. A learned potential proposes how the ions follow a strain or a field, and directions in which it slides are pinned. That can leave one cell's modulus a fifth too high. The moduli are Voigt's averages, an upper bound. Neighbours are counted within 1.32 times the cation's usual distance to its three nearest anions, and their means are over the cations. The mean bond length averages each kind of bond's median. The formation energy is from the elements' crystals and molecules, whose runs had their own cutoff and k-meshes, with no correction. The electrons' responses are plain r²SCAN's. ε∞ is from our DFT code, by perturbation theory on a 3×3×3 mesh, with the cells as VASP had relaxed them. The ions' part of κ is VASP's, with Born charges from a finite field at one k-point. The spectrum is VASP's, of independent electrons on a 3×3×3 mesh, with the empty bands raised by HSE06's shift. Tauc's line is fitted where α is 30,000 to 200,000 per cm, and no gap is given where it ends well below the cells' lowest transitions. The index is at 633 nm, from our DFT code's ε∞, with that spectrum's dispersion.", "check_against_measurements": {"summary": "Against measurements on dense films and bulk glasses of oxides and oxynitrides, this method's mean error, and its root-mean-square error in a change, were: density 1% low and 5% (45 cases); Young's modulus 18% low and 21% (29 cases); index 1% high and 3% (34 cases); dielectric constant κ 3% low and 37% (76 cases); Tauc gap 13% low and 23% (31 cases, and 1 with no value). Over amorphous materials of all sorts, they were 1% high and 2% for 50 bond lengths, and 1% high and 13% for 53 coordination numbers. No formation energy or thermal conductivity was compared. Those cases had ε∞ from VASP's finite field at one k-point, so the index and κ with our DFT code's ε∞ haven't been compared with measurements.", "properties": {"density": {"bar": "met", "least_change_taken_as_resolved": "12%"}, "Young's modulus": {"bar": "missed, with an error in a change of 21% (23% among films), against a bar of 11% and 64% for predicting no change", "least_change_taken_as_resolved": "26%"}, "refractive index": {"bar": "missed, with an error in a change of 4.1% among films, against a bar of 3.5% and 19% for predicting no change", "least_change_taken_as_resolved": "7%"}, "dielectric constant κ": {"bar": "missed, with an error in a change of 37% (45% among films), against a bar of 15% and 90% for predicting no change", "least_change_taken_as_resolved": "57%"}, "mean bond length": {"bar": "missed, with an error in a change of 2.7% among films, against a bar of 2% and 22% for predicting no change", "least_change_taken_as_resolved": "4%"}, "mean coordination number": {"bar": "missed, with an error in a change of 13% (15% among films), against a bar of 10% and 69% for predicting no change", "least_change_taken_as_resolved": "17%"}}}, "atoms_in_the_cell": {"In": 24, "O": 64, "Sn": 14}, "density_g_per_cm3": 6.736, "youngs_modulus_gpa": 110.708, "mean_coordination": 5.632, "mean_bond_length_angstrom": 2.12, "formation_energy_ev_per_atom": -1.784, "static_dielectric_constant": 17.356, "refractive_index": 2.157, "bulk_modulus_gpa": 106.12, "shear_modulus_gpa": 41.741, "electronic_dielectric_constant": 4.381, "hse06_gap_between_levels_at_gamma_ev": 2.159, "failures": [], "structure_from_the_learned_potential": {"cubic_cell_side_angstrom": 11.056, "positions_angstrom": {"In": [[2.342, 8.533, 4.986], [6.806, 7.474, 2.372], [4.399, 5.586, 3.49], [4.706, 2.164, 2.798], [6.4, 8.998, 10.599], [5.262, 3.244, 6.301], [2.771, 9.298, 8.499], [7.277, 4.462, 0.709], [1.501, 5.684, 9.517], [2.069, 3.9, 1.553], [0.85, 10.492, 3.056], [2.018, 2.8, 7.853], [9.645, 7.012, 10.521], [7.654, 9.141, 7.258], [9.404, 5.635, 7.77], [10.387, 2.756, 10.307], [2.166, 1.821, 4.694], [9.89, 5.001, 2.587], [10.37, 10.638, 9.4], [4.845, 10.909, 5.368], [2.499, 0.731, 10.869], [4.211, 6.595, 0.234], [4.617, 3.173, 10.49], [7.84, 2.493, 8.441]], "O": [[8.349, 7.617, 5.983], [5.663, 7.083, 6.978], [3.372, 3.73, 3.251], [0.384, 7.291, 5.147], [5.792, 5.74, 1.614], [10.162, 9.057, 10.743], [6.929, 10.484, 5.738], [3.217, 4.759, 10.87], [6.062, 2.946, 1.422], [1.961, 5.154, 7.28], [3.86, 10.316, 9.975], [5.099, 8.566, 1.264], [1.01, 3.489, 5.032], [0.797, 5.442, 3.145], [8.096, 7.06, 8.818], [10.291, 10.956, 1.807], [4.085, 10.644, 7.249], [1.661, 10.701, 5.204], [10.26, 4.891, 6.065], [3.345, 2.42, 6.298], [4.708, 4.769, 7.852], [0.553, 0.971, 10.401], [9.441, 10.186, 7.47], [7.715, 10.471, 0.406], [10.823, 6.626, 8.842], [5.448, 0.32, 1.918], [8.299, 2.488, 6.301], [1.926, 8.677, 3.0], [5.777, 7.115, 4.093], [0.653, 6.381, 0.32], [2.405, 10.489, 1.424], [7.45, 5.028, 7.043], [5.628, 7.16, 9.951], [9.855, 0.97, 4.95], [9.483, 3.315, 3.707], [0.837, 1.515, 3.092], [9.136, 1.26, 9.411], [0.03, 3.382, 1.287], [8.688, 2.471, 0.823], [3.602, 0.667, 3.743], [8.493, 6.196, 3.789], [10.378, 7.875, 2.35], [9.104, 4.005, 9.098], [6.038, 1.468, 10.274], [2.823, 8.124, 6.858], [10.482, 9.643, 4.631], [4.25, 9.261, 4.206], [3.494, 1.882, 9.182], [6.489, 9.965, 8.772], [0.95, 10.191, 8.071], [3.038, 7.129, 9.224], [0.346, 1.733, 6.924], [5.754, 4.612, 4.86], [3.042, 6.213, 5.085], [6.041, 1.881, 7.652], [9.033, 5.434, 0.791], [8.048, 1.068, 2.909], [1.027, 3.66, 9.43], [3.34, 2.274, 0.95], [6.37, 4.305, 9.895], [5.846, 1.739, 4.736], [8.135, 8.954, 3.155], [3.08, 6.411, 1.977], [7.91, 7.878, 0.607]], "Sn": [[6.385, 5.91, 8.586], [1.112, 5.444, 5.365], [9.574, 7.924, 4.33], [10.192, 2.899, 5.65], [7.065, 1.176, 1.003], [5.076, 0.463, 8.75], [1.19, 7.112, 2.051], [3.656, 6.361, 7.175], [9.984, 1.842, 2.399], [7.782, 1.035, 4.912], [4.071, 9.98, 2.345], [10.994, 10.761, 6.311], [6.935, 6.183, 5.419], [9.118, 9.394, 1.412]]}}, "structure_relaxed_by_dft": {"cubic_cell_side_angstrom": 11.029, "positions_angstrom": {"In": [[2.308, 8.515, 4.988], [6.787, 7.462, 2.377], [4.391, 5.562, 3.477], [4.707, 2.145, 2.799], [6.382, 8.974, 10.568], [5.252, 3.223, 6.277], [2.761, 9.268, 8.495], [7.258, 4.457, 0.717], [1.497, 5.671, 9.495], [2.05, 3.821, 1.566], [0.87, 10.493, 3.042], [2.007, 2.782, 7.843], [9.629, 7.009, 10.485], [7.632, 9.08, 7.257], [9.387, 5.702, 7.71], [10.348, 2.786, 10.276], [2.175, 1.831, 4.67], [9.87, 5.002, 2.567], [10.308, 10.645, 9.382], [4.821, 10.847, 5.354], [2.476, 0.717, 10.824], [4.189, 6.585, 0.237], [4.601, 3.162, 10.473], [7.807, 2.57, 8.418]], "O": [[8.361, 7.56, 5.986], [5.658, 7.051, 6.95], [3.352, 3.702, 3.261], [0.388, 7.259, 5.15], [5.772, 5.72, 1.616], [10.15, 9.049, 10.72], [6.913, 10.416, 5.717], [3.204, 4.736, 10.881], [6.039, 2.942, 1.417], [1.952, 5.142, 7.265], [3.866, 10.278, 9.962], [5.094, 8.539, 1.253], [0.99, 3.463, 5.017], [0.811, 5.424, 3.138], [8.064, 7.101, 8.776], [10.264, 10.93, 1.819], [4.064, 10.625, 7.237], [1.664, 10.703, 5.202], [10.227, 4.886, 6.036], [3.33, 2.438, 6.282], [4.692, 4.748, 7.847], [0.527, 0.99, 10.387], [9.401, 10.164, 7.454], [7.713, 10.446, 0.389], [10.818, 6.652, 8.801], [5.46, 0.295, 1.932], [8.25, 2.478, 6.268], [1.888, 8.66, 3.007], [5.76, 7.098, 4.101], [0.653, 6.402, 0.302], [2.394, 10.427, 1.391], [7.437, 4.996, 7.029], [5.622, 7.122, 9.934], [9.838, 0.965, 4.926], [9.455, 3.319, 3.695], [0.859, 1.548, 3.042], [9.085, 1.303, 9.372], [0.014, 3.395, 1.278], [8.66, 2.482, 0.817], [3.58, 0.644, 3.714], [8.457, 6.176, 3.768], [10.34, 7.821, 2.345], [9.121, 4.062, 9.046], [6.006, 1.456, 10.261], [2.851, 8.116, 6.844], [10.481, 9.61, 4.641], [4.228, 9.209, 4.188], [3.48, 1.87, 9.161], [6.465, 9.934, 8.743], [0.943, 10.167, 8.069], [3.037, 7.114, 9.219], [0.315, 1.738, 6.936], [5.761, 4.569, 4.822], [3.044, 6.179, 5.077], [6.026, 1.881, 7.64], [9.022, 5.416, 0.759], [8.027, 1.068, 2.898], [1.043, 3.65, 9.429], [3.338, 2.233, 0.957], [6.389, 4.263, 9.85], [5.824, 1.706, 4.722], [8.121, 8.945, 3.163], [3.096, 6.449, 1.997], [7.891, 7.852, 0.607]], "Sn": [[6.374, 5.891, 8.565], [1.117, 5.411, 5.347], [9.559, 7.903, 4.326], [10.144, 2.895, 5.639], [7.052, 1.172, 0.993], [5.068, 0.461, 8.732], [1.196, 7.093, 2.043], [3.651, 6.341, 7.158], [9.957, 1.846, 2.389], [7.757, 1.002, 4.897], [4.061, 9.945, 2.333], [10.967, 10.746, 6.312], [6.933, 6.14, 5.39], [9.1, 9.369, 1.414]]}}, "run_times": ["r²SCAN response to a field in our DFT code, 4 runs (102 atoms): 29 to 33 s each on one H100."]}